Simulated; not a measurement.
{"formula": "(H3O)2C2O2N8", "space_group": "C2/m", "property": "effective masses", "method": {"name": "r²SCAN+rVV10 without spin–orbit coupling or phonons, as the bare bands' conductivity masses, averaged over each edge's carriers at 300 K", "program": "The DFT code and BoltzTraP2 26.3.1"}, "notes": ["A carrier's mass is the harmonic mean over directions.", "The distance to the next band is the least at one k-point, among the states within 0.1 eV of the edge.", "Coordinates of k are in the reciprocal axes of the conventional cell.", "The remaining notes are on the crystal's structure and ground state.", "In a crystal of molecules, the gap in r²SCAN+rVV10 was typically 35 to 45% narrower than by G₀W₀ in our tests."], "caution": "Some of these results are doubtful; see the notes after them.", "values": {"electron_mass_mₑ": 2.4, "electron_masses_by_direction_mₑ": {"at 9° from a": 1.4, "at 9° from the normal to the ab plane": 3.5, "along b": 4.0}, "electron_density_of_states_mass_mₑ": 2.4, "effective_density_of_conduction_states_at_300_K_per_cm3": 9.4e+19, "conduction_bottom_at": "zone-boundary point k = (1, 0, −1)", "distance_to_the_next_conduction_band_eV": 0.7, "hole_mass_mₑ": 4.2, "hole_masses_by_direction_mₑ": {"at 2° from a": 2.4, "at 2° from the normal to the ab plane": 4.4, "along b": 15}, "hole_density_of_states_mass_mₑ": 4.9, "effective_density_of_valence_states_at_300_K_per_cm3": 2.7e+20, "valence_top_at": "zone-boundary point k = (1, 0, −1)", "distance_to_the_next_valence_band_eV": 0.5}, "structure": {"cell": {"a": 7.568, "b": 5.935, "c": 8.542, "beta": 116.79}, "sites": [["C", "4i", 0.0233, 0, 0.0906], ["H", "4i", 0.3785, 0, 0.8088], ["H", "4i", 0.3305, 0, 0.5841], ["H", "4i", 0.4236, 0, 0.2555], ["O", "4i", 0.3036, 0, 0.9349], ["O", "4i", 0.4288, 0, 0.712], ["N", "4i", 0.0197, 0, 0.6731], ["N", "4i", 0.1125, 0, 0.8477], ["N", "4i", 0.1689, 0, 0.3706], ["N", "4i", 0.2014, 0, 0.2299]], "relaxed_in": "r²SCAN+rVV10", "starting_structure": "a measured one from the Crystallography Open Database"}, "ground_state": {"method": "r²SCAN+rVV10", "program": "dft", "energy_above_hull_meV_per_atom": 440, "magnetic_order": "none"}, "notes_on_the_results": {"notes": ["The remaining notes are on the crystal's structure and ground state.", "Its volume ends 12% smaller and its cell's b ends 7% shorter than in the measured structure from which it began. The calculation leaves out thermal and zero-point expansion.", "Learned potentials relaxed some other structures of this formula and put them higher, and DFT didn't calculate them, so one may still be lower."], "on_the_method": {"known_error": "We have no test on crystals of molecules or on bands as narrow as its holes', whose masses depend strongly on the functional, and whose real carriers often hop as small polarons."}}, "run_times": {"this_property": ["r²SCAN+rVV10 single point with band energies, 5 runs (20 atoms, 63 k-points): from 8 s (bands at 86 k-points) to 13 s (bands at 284 k-points) on 16 vCPUs (AMD EPYC), summing to 52 s.", "BoltzTraP2, band interpolation and Boltzmann transport (20 atoms, 2 bands, 462 irreducible k-points): 7 s on 4 vCPUs (AMD EPYC).", "Together these used 14 vCPU-minutes."]}}